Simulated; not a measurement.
{"formula": "Li2Tl2ThS4", "space_group": "C2/m", "property": "refractive index and optical absorption", "method": {"name": "r²SCAN by independent particles, moved to HSE06's gap, without excitons, local fields, phonons or spin–orbit coupling", "program": "dft", "known_error": "In our tests on 54 crystals with direct gaps over 1.2 eV, it missed the refractive index measured below the gap by 3% on average, while Abbe numbers were about a quarter too high, and absorption near the edge was often only half the measured."}, "notes": ["If p, d or f levels of Tl form a band edge, spin–orbit coupling mixes them, which can shrink the spread between polarisations.", "The onsets share the error of HSE06's gap. In our tests on 56 compounds of Tl, Pb or Bi, HSE06 without spin–orbit coupling missed the measured gap by 0.5 eV on average, and was usually too wide.", "Coordinates of k are in the reciprocal axes of the conventional cell.", "The remaining notes are on the crystal's structure and ground state.", "The gap in r²SCAN is typically 20 to 30% too narrow, by our tests.", "With spin–orbit coupling a gap in r²SCAN is usually too narrow, so it needn't be nearer the real one than the gap without."], "caution": "Some of these results are doubtful; see the notes after them.", "values": {"refractive_index_at_long_wavelengths": 2.52, "electronic_permittivity": 6.33, "refractive_index_at_589_nm": 2.72, "refractive_index_at_589_nm_by_polarisation": {"at 28° from a": 2.64, "along b": 2.71, "at 49° from c": 2.79}, "birefringence_at_long_wavelengths": 0.107, "birefringence_at_589_nm": 0.152, "abbe_number": 9.5, "onset_of_direct_absorption_at_1_per_μm_eV": 3.04, "onset_above_band_gap_eV": 0.42, "onset_of_direct_absorption_at_10_per_μm_eV": 3.58, "direct_absorption_at_589_nm_per_μm": 0, "efficiency_of_an_ideal_solar_cell_0.5_μm_thick_by_direct_absorption_percent": 4.3}, "structure": {"cell": {"a": 15.019, "b": 4.171, "c": 7.51, "beta": 110.91}, "sites": [["Li", "4i", 0.3155, 0, 0.0102], ["Tl", "4i", 0.142, 0, 0.5668], ["Th", "2a", 0, 0, 0], ["S", "4i", 0.1989, 0, 0.1699], ["S", "4i", 0.4803, 0, 0.231]], "relaxed_in": "r²SCAN", "starting_structure": "a calculated one from the Alexandria database"}, "ground_state": {"method": "r²SCAN", "program": "dft", "energy_above_hull_meV_per_atom": 34, "magnetic_order": "none"}, "notes_on_the_results": {"notes": ["Every transition is moved up by 0.24 eV, which makes the least direct gap 2.84 eV, as in HSE06. The band gap in HSE06 is 2.63 eV, and without phonons nothing is absorbed between the two.", "The transition across r²SCAN's least direct gap, at the zone-boundary point k = (0, 0, 0.5), is allowed: its Kane energy 2|p|²/m is 1.35 eV, as a mean over polarisations.", "Some polarisation reaches 1 per μm at 2.87 eV, and at 3.21 eV all of them do, a spread of 0.34 eV. The first polarisation lies perpendicular to the ab plane and the last along b, 90° apart.", "Up to 10 eV, the mean ε₂, smoothed by 0.1 eV, has peaks of 13 at 4.6 eV and 4.4 at 8.6 eV.", "Sunlight (AM1.5G) offers 4.8 mA/cm² above the band gap of 2.63 eV, of which a film 500 nm thick on a mirror, with no reflection at its front, absorbs 2.0 by direct transitions. With only the radiative loss of a perfect absorber with that gap, a film's efficiency would be 4.3%.", "Spin–orbit coupling, which is left out, narrows the least direct gap by 0.09 eV, and may move the onsets by as much."]}, "run_times": {"this_property": ["HSE06 single point with band energies (9 atoms, 48 k-points, bands at 7 k-points): 15 s on 16 vCPUs (AMD EPYC).", "r²SCAN single point with independent-particle optics (9 atoms, 80 k-points, 87 bands, k·p interpolation between the k-points): 56 s on 4 vCPUs (Intel Xeon).", "r²SCAN single point with independent-particle optics (9 atoms, 80 k-points, 1 k-point for the optics, 31 empty bands): 8 s on 4 vCPUs (AMD EPYC).", "Together these used 8.3 vCPU-minutes."]}}